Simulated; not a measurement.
{"formula": "BaTiO3", "space_group": "P4mm", "property": "the elastic constants, and the bulk, shear and Young's moduli, in a hybrid", "method": {"name": "small strains in a hybrid, starting from the crystal as relaxed in PBE0", "program": "dft", "run_in": "PBE0", "as_run": ["There are no elastic constants in PBE0. A strained cell's energy doesn't fit a stress that is linear in the strain, as happens near an instability. That was in r²SCAN at the hybrid's lattice, where the cells are first relaxed, so none was run in the hybrid."], "in_general": "The crystal is strained slightly along each independent direction, in the hybrid that relaxed it and its own magnetic order. Each cell's atoms are relaxed on a coarse k-mesh, and r²SCAN's change of stress on a fine one corrects for that, except in a magnetic or correlated insulator, or where a strain nearly closes r²SCAN's gap. The moduli are Hill's means at 0 K. The DFT code relaxes the crystal and each strained cell's atoms, and gives the stresses. Our own scripts combine them and fit the constants."}, "values": {"bulk_modulus_in_GPa": null, "shear_modulus_in_GPa": null, "Young's_modulus_in_GPa": null}, "structure": {"cell": {"a": 3.951, "c": 4.129}, "sites": [["Ba", "1a", 0, 0, 0], ["Ti", "1b", 0.5, 0.5, 0.4811], ["O", "1b", 0.5, 0.5, 0.0461], ["O", "2c", 0.5, 0, 0.5256]], "relaxed_in": "PBE0", "starting_structure": "a measured one from the Crystallography Open Database"}, "notes_on_the_results": {"notes": ["There are no elastic constants in PBE0. A strained cell's energy doesn't fit a stress that is linear in the strain, as happens near an instability. That was in r²SCAN at the hybrid's lattice, where the cells are first relaxed, so none was run in the hybrid."]}, "run_times": {"this_calculation": ["r²SCAN relaxation in a fixed cell for the elastic constants, 5 runs (5 atoms, 288 k-points): from 8 s (4 steps) to 18 s (7 steps) on 4 vCPUs (AMD EPYC), summing to 64 s."]}}